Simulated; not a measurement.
{"formula": "BaCu2GaAl2", "space_group": "Cmcm", "property": "optical response and colour of a metal", "method": {"name": "r²SCAN", "program": "dft", "known_error": "In our tests on 21 metals, its reflectance near 633 nm missed the measured one by 4 percentage points in the median, but by 19 to 28 in copper, TiN and AuAl₂, and in an earlier test by 38 in VN."}, "notes": ["The spectrum is that of independent particles, without local fields or spin–orbit coupling. The free electrons' damping isn't calculated, but taken as 0.1 eV. The transitions between bands are smeared by 0.1 eV, and their lifetimes, which would smooth peaks and dips, are left out.", "A reflectance is a flat surface's at normal incidence, and the colour is that of its mirror reflection in daylight. They and ε are means over polarisations. The film is free-standing and has that mean ε, and the sunlight is AM1.5G. The sphere is far smaller than the wavelength, and a value for a range is a mean over photon energy.", "r²SCAN puts the filled d bands of Cu too high, so any transitions from them begin too low, in a true metal by some tenths of an eV.", "The lowest plasmon is taken as the first energy at which ε₁ rises through zero with an ε₂ under 2, or under 5 if that zero is sharp. The strongest peak of energy loss can lie far higher. Over 8 eV ε₁ often grazes zero, so the plasmon can be many eV wide, and another zero could have counted. Its energy hasn't been tested against measurement."], "structure": {"cell": {"a": 10.864, "b": 8.089, "c": 5.175}, "sites": [["Ba", "4c", 0, 0.1529, 0.25], ["Cu", "8e", 0.3004, 0, 0], ["Ga", "4c", 0, 0.5799, 0.25], ["Al", "8g", 0.2018, 0.7701, 0.25]], "relaxed_in": "r²SCAN", "starting_structure": "a calculated one from the Open Quantum Materials Database"}, "values": {"unscreened_plasma_energy_of_free_electrons_eV": 3.12, "least_unscreened_plasma_energy_over_polarisations_eV": 1.88, "polarisation_of_plasmon_and_onset": "along b", "lowest_plasmon_eV": 12.04, "interband_onset_eV": null, "reflectance_percent": {"450 nm": 57, "550 nm": 58, "633 nm": 59, "650 nm": 58}, "permittivity_at_633_nm": {"ε1": 2.0, "ε2": 28}, "interband_ε2": {"0.5 eV": 34, "0.75 eV": 20, "1 eV": 24, "1.25 eV": 35, "1.5 eV": 36, "2 eV": 28, "3 eV": 17, "5 eV": 6.0}, "colour_CIELAB": {"L*": 81, "a*": 1, "b*": 0, "C*": 1}, "sunlight_absorbed_by_an_opaque_piece_percent": 42, "daylight_through_a_10_nm_film_percent": 17, "width_of_hyperbolic_range_eV": 0.0, "absorption_of_a_small_sphere_in_water_um2_per_um3": {"400 to 700 nm": 12, "700 to 1350 nm": 3.5}, "mean_interband_ε2_from_800_to_2500_nm": 29}, "ground_state": {"method": "r²SCAN", "program": "dft", "energy_above_hull_meV_per_atom": 33, "magnetic_order": "none"}, "notes_on_the_results": {"notes": ["The free electrons' plasma energy is 3.12 eV (1.9 along a, 3.7 along b and 3.5 along c). The plasmon is given for light polarised along b, where the crystal conducts best. That polarisation's ε₁ first rises through zero at 0.70 eV, but with an ε₂ of 22 that is too damped to count as a plasmon. The lowest zero that is sharp, or has little loss, is the plasmon at 12.04 eV.", "Up to 8 eV, the mean ε₂ of the transitions between bands has a local peak of 37 at 1.4 eV. For light polarised along b, the ε₂ of the transitions between bands is already over 1 at 0.3 eV, the lowest energy that is looked at, so no onset is given. A clear window, in which it stays under 1 just above the plasmon, is looked for only where the plasmon lies under 5 eV.", "At 633 nm, by axis, ε is −4.7 + 27i along a, 2.6 + 29i along b and 8.1 + 29i along c. Depending on the polarisation, it reflects 61% along a, 58% along b and 56% along c, a contrast of 5 points.", "The absorption of a small sphere of it in water has no strong, clear peak between 0.5 and 5 eV, but rises to 88 μm² per μm³ by 5 eV. The sphere's plasmon needs ε₁ near −3.5 and a small ε₂.", "From 1.55 eV to 2.36 eV, ε₁ is negative for one polarisation and positive for another, and that is the widest of several such stretches. But to count as hyperbolic it has to be larger in size than ε₂ in both, and no such range is 0.05 eV wide. Within that stretch it comes nearest at 2.00 eV, where ε is −4.9 + 26i along a, 1.8 + 28i along b and 6.2 + 30i along c."]}, "run_times": {"this_property": ["r²SCAN single point with independent-particle optics (12 atoms, 288 k-points, 144-point k-mesh for the optics, 145 bands, k·p interpolation between the k-points): 2.2 min on 4 vCPUs (AMD EPYC)."]}}